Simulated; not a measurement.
{"formula": "BaCuSnSe3", "space_group": "P2_1/m", "property": "phonon spectrum", "method": {"name": "harmonic phonons by finite displacements in r²SCAN+rVV10", "program": "Our DFT code for the forces and phonopy 4.13 for the interpolation, with our own scripts for the force constants and sums", "known_error": "In our tests of r²SCAN, 11 of 136 crystals with a measured structure had an imaginary mode, and in 7 crystals whose lowest mode was at 20i to 73i cm⁻¹, VASP's lay within 9 cm⁻¹ of it."}, "notes": ["The force constants are from frozen waves at 8 distinct wavevectors, on a superlattice that is at least 8 Å across.", "The electrons are smeared by 0.15 eV, which weakens any anomaly that comes from the Fermi surface.", "The zone's boundary is listed only where a wave doubles the cell.", "In a metal an imaginary mode can depend on the functional: in our test on a compound without moments, one of about 70i cm⁻¹ in r²SCAN was a real 75 in PBEsol.", "The k-points can move a metal's low modes far: in our tests a denser mesh raised one by half in one metal, and made a large imaginary one real in another.", "The dispersion's lines are in the reciprocal axes of the conventional cell, and run from Γ up to the wave that doubles the primitive cell. A point with * is interpolated, which is least sure for the lowest branches, and can make a real mode imaginary. On a superlattice under 10 Å across, a low mode with * can be off by half or more, as one was in our test of HfVGe.", "A negative frequency is an imaginary one.", "Wavevectors q are in the reciprocal axes of the conventional cell.", "The values leave out spin–orbit coupling."], "caution": "Some of these results are doubtful; see the notes after them.", "values": {"has_imaginary_modes": true, "most_imaginary_frequency_cm-1": -42, "most_imaginary_at": "Γ", "highest_frequency_cm-1": 198, "optical_frequencies_at_gamma_cm-1": [-42, 41, 52, 54, 59, 63, 64, 72, 86, 88, 90, 97, 102, 102, 106, 108, 109, 111, 112, 122, 126, 126, 132, 137, 145, 151, 154, 161, 167, 168, 176, 191, 194], "frequencies_at_zone_boundary_cm-1": {"q = (1/2, 0, 1/2)": [-39, 34, 39, 52, 55, 56, 60, 60, 65, 66, 76, 82, 83, 87, 96, 98, 98, 99, 101, 102, 103, 109, 112, 120, 126, 127, 138, 142, 145, 150, 158, 172, 176, 186, 193, 198], "q = (1/2, 1/2, 1/2)": [-20, -20, 60, 60, 64, 64, 71, 71, 75, 75, 80, 80, 87, 87, 99, 99, 101, 101, 106, 106, 113, 113, 126, 126, 134, 134, 145, 145, 148, 148, 157, 157, 167, 167, 195, 195], "q = (0, 0, 1/2)": [22, 27, 35, 36, 37, 46, 62, 62, 63, 66, 73, 82, 82, 83, 92, 98, 100, 101, 108, 109, 110, 110, 113, 122, 126, 126, 138, 150, 151, 157, 158, 164, 173, 184, 189, 195], "q = (1/2, 0, 0)": [28, 38, 42, 43, 43, 44, 60, 62, 65, 67, 75, 75, 75, 88, 90, 92, 97, 100, 104, 106, 107, 110, 114, 124, 126, 127, 139, 149, 151, 154, 162, 164, 173, 179, 190, 198], "q = (1/2, 1/2, 0)": [29, 29, 62, 62, 65, 65, 68, 68, 76, 76, 81, 81, 96, 96, 97, 97, 101, 101, 104, 104, 117, 117, 122, 122, 131, 131, 141, 141, 152, 152, 161, 161, 165, 165, 194, 194], "q = (0, 1/2, 0)": [46, 46, 52, 52, 66, 66, 68, 68, 72, 72, 73, 73, 85, 85, 96, 96, 104, 104, 115, 115, 116, 116, 124, 124, 131, 131, 145, 145, 151, 151, 156, 156, 168, 168, 194, 194], "q = (0, 1/2, 1/2)": [47, 47, 50, 50, 61, 61, 70, 70, 75, 75, 80, 80, 86, 86, 92, 92, 103, 103, 114, 114, 116, 116, 126, 126, 132, 132, 136, 136, 151, 151, 165, 165, 166, 166, 194, 194]}, "dispersion_cm-1": {"(ζ, 0, 0)": {"ζ = 0": [-42, 0, 0, 0, 41, 52, 54, 59, 63, 64, 72, 86, 88, 90, 97, 102, 102, 106, 108, 109, 111, 112, 122, 126, 126, 132, 137, 145, 151, 154, 161, 167, 168, 176, 191, 194], "ζ = 1/4*": [-23, 21, 23, 29, 46, 52, 54, 56, 64, 66, 74, 83, 87, 87, 92, 98, 101, 104, 106, 108, 110, 113, 114, 125, 126, 127, 138, 147, 151, 157, 159, 164, 172, 177, 190, 197], "ζ = 1/2": [28, 38, 42, 43, 43, 44, 60, 62, 65, 67, 75, 75, 75, 88, 90, 92, 97, 100, 104, 106, 107, 110, 114, 124, 126, 127, 139, 149, 151, 154, 162, 164, 173, 179, 190, 198]}, "(0, ζ, 0)": {"ζ = 0": [-42, 0, 0, 0, 41, 52, 54, 59, 63, 64, 72, 86, 88, 90, 97, 102, 102, 106, 108, 109, 111, 112, 122, 126, 126, 132, 137, 145, 151, 154, 161, 167, 168, 176, 191, 194], "ζ = 1/4*": [25, 37, 45, 50, 57, 64, 68, 69, 72, 76, 78, 82, 87, 89, 90, 94, 101, 101, 102, 111, 115, 121, 124, 124, 131, 132, 136, 147, 147, 151, 159, 160, 164, 169, 192, 194], "ζ = 1/2": [46, 46, 52, 52, 66, 66, 68, 68, 72, 72, 73, 73, 85, 85, 96, 96, 104, 104, 115, 115, 116, 116, 124, 124, 131, 131, 145, 145, 151, 151, 156, 156, 168, 168, 194, 194]}, "(0, 0, ζ)": {"ζ = 0": [-42, 0, 0, 0, 41, 52, 54, 59, 63, 64, 72, 86, 88, 90, 97, 102, 102, 106, 108, 109, 111, 112, 122, 126, 126, 132, 137, 145, 151, 154, 161, 167, 168, 176, 191, 194], "ζ = 1/4*": [-26, 18, 19, 35, 41, 47, 51, 61, 64, 65, 73, 84, 85, 86, 93, 101, 102, 106, 108, 108, 110, 110, 119, 125, 126, 126, 138, 149, 151, 153, 159, 164, 172, 181, 190, 195], "ζ = 1/2": [22, 27, 35, 36, 37, 46, 62, 62, 63, 66, 73, 82, 82, 83, 92, 98, 100, 101, 108, 109, 110, 110, 113, 122, 126, 126, 138, 150, 151, 157, 158, 164, 173, 184, 189, 195]}}, "density_of_states": {"bin_width_cm-1": 10, "percent_of_modes": [0, 1, 1, 2, 3, 6, 8, 8, 7, 9, 8, 6, 8, 5, 5, 7, 6, 2, 1, 5], "percent_imaginary": 0.8}, "mean_frequency_cm-1": null, "zero_point_energy_meV_per_atom": null, "vibrational_entropy_J_per_K_mol_atoms": null, "isochoric_heat_capacity_J_per_K_mol_atoms": null}, "structure": {"cell": {"a": 8.817, "b": 4.172, "c": 9.008, "beta": 106.08}, "sites": [["Ba", "2e", 0.1882, 0.25, 0.2473], ["Cu", "2e", 0.0678, 0.25, 0.58], ["Sn", "2e", 0.6616, 0.25, 0.1447], ["Se", "2e", 0.1164, 0.25, 0.8638], ["Se", "2e", 0.5503, 0.25, 0.8177], ["Se", "2e", 0.7854, 0.25, 0.4656]], "relaxed_in": "r²SCAN+rVV10", "starting_structure": "a calculated one from the Alexandria database"}, "ground_state": {"method": "r²SCAN+rVV10", "program": "our DFT code", "energy_above_hull_meV_per_atom": 75, "magnetic_order": "none"}, "notes_on_the_results": {"notes": ["The imaginary modes weren't calculated again with more k-points, although too few can make one where the bands are steep.", "There are imaginary modes at 3 of the 8 wavevectors that were calculated. The lowest calculated mode is 42i cm⁻¹ at Γ. It has 85% of its kinetic energy on Se. Se moves furthest. So the crystal, as calculated, would distort at 0 K, unless zero-point motion prevents it. Heat can make such a structure stable, which harmonic phonons can't show.", "The sums over the modes don't count as values, since they need every mode to be real. With every imaginary mode, which is 0.8% of all, taken as a real one of the same size, the sums over the zone give a mean frequency of 107 cm⁻¹, a zero-point energy of 19.9 meV per atom, and at 298 K an entropy of 44.4 and a heat capacity of 24.3 J/(K·mol of atoms)."]}, "run_times": {"this_property": ["Our DFT code, r²SCAN+rVV10 single point, 97 runs: from 19 s (12 atoms, 192 k-points) to 3.0 min (24 atoms, 96 k-points) on 16 vCPUs, summing to 2.5 h.", "phonopy, phonon spectrum and thermal properties from given force constants (12 atoms): 1 s on 4 vCPUs (AMD EPYC).", "phonopy, phonon density of states from given force constants (12 atoms): 1 s on 4 vCPUs (AMD EPYC).", "phonopy, phonon dispersion from given force constants (12 atoms): 1 s on 4 vCPUs (AMD EPYC).", "Together these used 40 vCPU-hours."]}}